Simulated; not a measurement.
{"formula": "SrZnO2", "space_group": "Pna2_1", "property": "phonon spectrum", "method": {"name": "harmonic phonons by finite displacements in r²SCAN", "program": "Our DFT code for the forces and phonopy 4.13 for the interpolation, with our own scripts for the force constants and sums", "known_error": "In our tests of r²SCAN, 11 of 136 crystals with a measured structure had an imaginary mode, and in 7 crystals whose lowest mode was at 20i to 73i cm⁻¹, VASP's lay within 9 cm⁻¹ of it."}, "notes": ["The force constants are from frozen waves at 8 distinct wavevectors, on a superlattice that is at least 11 Å across.", "The LO–TO splitting is from Born charges and ε∞ found by perturbation theory in our DFT code with r²SCAN.", "The optical frequencies at Γ are without the shift of the longitudinal modes.", "The zone's boundary is listed only where a wave doubles the cell.", "The dispersion's lines are in the reciprocal axes of the conventional cell, and run from Γ up to the wave that doubles the primitive cell. A point with * is interpolated, which is least sure for the lowest branches, and can make a real mode imaginary. At ζ = 0 the longitudinal modes have their shift for that direction.", "A negative frequency is an imaginary one.", "Wavevectors q are in the reciprocal axes of the conventional cell.", "The remaining notes are on the crystal's structure and ground state.", "The gap of an oxide of Zn, Cd, In or tetravalent Sn in r²SCAN is often half the real one."], "caution": "Some of these results are doubtful; see the notes after them.", "structure": {"cell": {"a": 6.274, "b": 7.218, "c": 5.542}, "sites": [["Sr", "4a", 0.1265, 0.1138, 0], ["Zn", "4a", 0.0728, 0.6309, 0.013], ["O", "4a", 0.0185, 0.5996, 0.3608], ["O", "4a", 0.1132, 0.1506, 0.4434]], "relaxed_in": "r²SCAN", "starting_structure": "a calculated one from the Alexandria database"}, "values": {"has_imaginary_modes": true, "most_imaginary_frequency_cm-1": -23, "most_imaginary_at": "q = (0, 1/2, 1/2)", "highest_frequency_cm-1": 587, "optical_frequencies_at_gamma_cm-1": [55, 60, 71, 95, 100, 113, 115, 126, 127, 135, 151, 155, 160, 163, 178, 187, 209, 211, 212, 220, 226, 261, 268, 278, 291, 331, 334, 343, 343, 348, 354, 369, 371, 402, 415, 418, 430, 440, 449, 461, 497, 509, 525, 573, 573], "highest_longitudinal_frequency_at_gamma_cm-1": 587, "frequencies_at_zone_boundary_cm-1": {"q = (0, 1/2, 1/2)": [-23, -23, 58, 58, 83, 83, 93, 93, 98, 98, 111, 111, 148, 148, 155, 155, 171, 171, 179, 179, 220, 220, 227, 227, 286, 286, 304, 304, 336, 336, 346, 346, 369, 369, 390, 390, 404, 404, 439, 439, 452, 452, 465, 465, 563, 563, 569, 569], "q = (1/2, 0, 0)": [10, 10, 53, 53, 71, 71, 100, 100, 104, 104, 115, 115, 150, 150, 158, 158, 163, 163, 191, 191, 212, 212, 229, 229, 264, 264, 284, 284, 331, 331, 350, 350, 360, 360, 379, 379, 412, 412, 435, 435, 460, 460, 505, 505, 525, 525, 576, 576], "q = (0, 0, 1/2)": [14, 14, 42, 42, 68, 68, 68, 68, 109, 109, 116, 116, 140, 140, 149, 149, 152, 152, 207, 207, 218, 218, 235, 235, 290, 290, 305, 305, 338, 338, 344, 344, 361, 361, 383, 383, 418, 418, 434, 434, 454, 454, 459, 459, 564, 564, 566, 566], "q = (1/2, 1/2, 1/2)": [36, 36, 61, 61, 81, 81, 87, 87, 109, 109, 116, 116, 126, 126, 128, 128, 192, 192, 196, 196, 207, 207, 209, 209, 296, 296, 298, 298, 327, 327, 362, 362, 372, 372, 386, 386, 422, 422, 430, 430, 446, 446, 470, 470, 561, 561, 571, 571], "q = (1/2, 0, 1/2)": [37, 37, 37, 37, 82, 82, 82, 82, 105, 105, 105, 105, 125, 125, 125, 125, 182, 182, 182, 182, 228, 228, 228, 228, 297, 297, 297, 297, 340, 340, 340, 340, 380, 380, 380, 380, 429, 429, 429, 429, 458, 458, 458, 458, 566, 566, 566, 566], "q = (0, 1/2, 0)": [48, 48, 58, 58, 90, 90, 112, 112, 120, 120, 128, 128, 133, 133, 151, 151, 169, 169, 200, 200, 206, 206, 218, 218, 271, 271, 284, 284, 335, 335, 348, 348, 373, 373, 376, 376, 389, 389, 438, 438, 460, 460, 502, 502, 525, 525, 581, 581], "q = (1/2, 1/2, 0)": [53, 53, 59, 59, 76, 76, 89, 89, 118, 118, 130, 130, 158, 158, 159, 159, 174, 174, 176, 176, 202, 202, 214, 214, 272, 272, 283, 283, 335, 335, 343, 343, 374, 374, 382, 382, 385, 385, 446, 446, 466, 466, 494, 494, 528, 528, 580, 580]}, "dispersion_cm-1": {"(ζ, 0, 0)": {"ζ = 0": [0, 0, 0, 55, 61, 71, 95, 100, 113, 115, 126, 127, 135, 151, 155, 160, 163, 178, 187, 209, 211, 212, 220, 226, 261, 268, 278, 293, 331, 335, 343, 348, 354, 369, 371, 402, 415, 418, 430, 432, 444, 461, 497, 509, 525, 530, 573, 577], "ζ = 1/4*": [20, 28, 40, 63, 67, 76, 86, 95, 110, 114, 116, 126, 126, 149, 154, 155, 174, 182, 188, 196, 214, 214, 222, 228, 261, 267, 280, 290, 332, 337, 339, 352, 353, 366, 372, 396, 409, 416, 426, 442, 453, 460, 500, 508, 525, 528, 574, 577], "ζ = 1/2": [10, 10, 53, 53, 71, 71, 100, 100, 104, 104, 115, 115, 150, 150, 158, 158, 163, 163, 191, 191, 212, 212, 229, 229, 264, 264, 284, 284, 331, 331, 350, 350, 360, 360, 379, 379, 412, 412, 435, 435, 460, 460, 505, 505, 525, 525, 576, 576]}, "(0, ζ, 0)": {"ζ = 0": [0, 0, 0, 55, 60, 71, 95, 100, 113, 115, 126, 127, 135, 151, 155, 160, 165, 178, 187, 211, 212, 215, 224, 226, 261, 268, 283, 291, 331, 334, 343, 343, 348, 357, 369, 402, 412, 415, 430, 440, 449, 449, 497, 509, 525, 527, 573, 587], "ζ = 1/4*": [23, 30, 50, 75, 76, 78, 92, 97, 112, 120, 129, 130, 140, 145, 151, 159, 161, 177, 190, 205, 209, 211, 221, 223, 265, 271, 282, 289, 333, 335, 344, 350, 354, 360, 372, 392, 400, 407, 431, 442, 455, 455, 498, 508, 525, 526, 576, 585], "ζ = 1/2": [48, 48, 58, 58, 90, 90, 112, 112, 120, 120, 128, 128, 133, 133, 151, 151, 169, 169, 200, 200, 206, 206, 218, 218, 271, 271, 284, 284, 335, 335, 348, 348, 373, 373, 376, 376, 389, 389, 438, 438, 460, 460, 502, 502, 525, 525, 581, 581]}, "(0, 0, ζ)": {"ζ = 0": [0, 0, 0, 55, 60, 73, 95, 100, 113, 115, 126, 127, 135, 155, 159, 160, 163, 178, 187, 209, 212, 212, 220, 226, 261, 278, 291, 297, 334, 343, 343, 345, 354, 369, 371, 386, 415, 418, 429, 440, 449, 457, 461, 497, 525, 555, 573, 573], "ζ = 1/4*": [27, 36, 37, 63, 67, 73, 75, 93, 95, 96, 117, 125, 125, 145, 147, 155, 162, 183, 197, 210, 215, 218, 223, 231, 273, 289, 300, 301, 336, 342, 345, 346, 347, 371, 378, 379, 418, 419, 430, 438, 450, 458, 458, 475, 546, 558, 572, 572], "ζ = 5/12*": [-16, 34, 38, 54, 63, 66, 70, 74, 102, 113, 114, 122, 128, 143, 143, 147, 154, 166, 204, 208, 216, 219, 232, 236, 286, 292, 304, 305, 338, 340, 343, 344, 355, 367, 380, 384, 417, 419, 433, 436, 452, 456, 458, 462, 559, 564, 568, 569], "ζ = 1/2": [14, 14, 42, 42, 68, 68, 68, 68, 109, 109, 116, 116, 140, 140, 149, 149, 152, 152, 207, 207, 218, 218, 235, 235, 290, 290, 305, 305, 338, 338, 344, 344, 361, 361, 383, 383, 418, 418, 434, 434, 454, 454, 459, 459, 564, 564, 566, 566]}}, "density_of_states": {"bin_width_cm-1": 40, "percent_of_modes": [3, 8, 11, 11, 6, 10, 2, 6, 9, 9, 6, 8, 2, 3, 5], "percent_imaginary": 0.5}, "mean_frequency_cm-1": null, "zero_point_energy_meV_per_atom": null, "vibrational_entropy_J_per_K_mol_atoms": null, "isochoric_heat_capacity_J_per_K_mol_atoms": null}, "ground_state": {"method": "r²SCAN", "program": "our DFT code", "energy_above_hull_meV_per_atom": 87, "magnetic_order": "none"}, "notes_on_the_results": {"notes": ["There are imaginary modes at 1 of the 8 wavevectors that were calculated. The lowest calculated mode is 23i cm⁻¹ at q = (0, 1/2, 1/2). It has 78% of its kinetic energy on Sr and 18% on O. So the crystal would probably distort at 0 K, unless zero-point motion prevents it. Heat can make such a structure stable, which harmonic phonons can't show.", "The sums over the modes don't count as values, since they need every mode to be real. With every imaginary mode, which is 0.5% of all, taken as a real one of the same size, the sums over the zone give a mean frequency of 270 cm⁻¹, a zero-point energy of 50.1 meV per atom, and at 298 K an entropy of 26.7 and a heat capacity of 21.1 J/(K·mol of atoms). The lowest gap in the spectrum runs from 236 to 261 cm⁻¹.", "The remaining notes are on the crystal's structure and ground state.", "The crystal lies 87 meV per atom above another structure of this formula, a measured one (COD 1540012) in space group Pnma."]}, "run_times": {"this_property": ["Our DFT code, r²SCAN single point (16 atoms, 128 k-points): 31 s on 4 vCPUs (AMD EPYC).", "Our DFT code, r²SCAN single point, 108 runs: from 10 s (16 atoms, 128 k-points) to 55 s (32 atoms, 4×4×4 k-mesh) on 16 vCPUs, summing to 44 min.", "Our DFT code, r²SCAN DFPT permittivity and Born charges with their ground state (16 atoms, 72 k-points, further k-points of its own for the field's response): 47 s on 16 vCPUs (Intel Xeon).", "phonopy, phonon spectrum and thermal properties from given force constants (16 atoms): 7 s on 4 vCPUs (Intel Xeon).", "phonopy, phonon density of states from given force constants (16 atoms): 3 s on 4 vCPUs (Intel Xeon).", "phonopy, phonon dispersion from given force constants (16 atoms): 1 s on 4 vCPUs (Intel Xeon).", "Together these used 12 vCPU-hours."]}}